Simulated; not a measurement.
{"formula": "Na2MoO4", "space_group": "Fd-3m", "property": "the electronic and static permittivities, Born charges and optical vibrations at Γ", "method": {"name": "the dielectric response, starting from the crystal as relaxed in r²SCAN", "program": "our DFT code", "run_in": "r²SCAN", "as_run": ["Our DFT code calculated the response to a field and the vibrations at Γ by perturbation theory in r²SCAN, for the relaxed crystal."], "by_quantity": ["birefringence: r²SCAN, of the electrons alone, at long wavelengths; in size", "refractive index: r²SCAN, of the electrons alone, at long wavelengths"], "in_general": "Perturbation theory gives the electronic permittivity and, except in most magnets, the Born charges. Where it can't take the ground state's functional, another stands in. Harmonic vibrations give the ions' part. Against measurements, r²SCAN's electronic permittivity was typically 5% off (HSE06's 2%), at worst 31% high or 66% low, and the top frequency 3%. Across 120 crystals, r²SCAN's static permittivity was typically 4% off below 20, and 21% above. Our DFT code gives the electrons' response and force constants. A repeat uses VASP. Our own scripts take slopes where runs give only forces or Berry phases, impose symmetry and sum rules, find the modes, and apply Gonze and Lee's formulas."}, "notes": ["Our DFT code calculated the response to a field and the vibrations at Γ by perturbation theory in r²SCAN, for the relaxed crystal."], "structure": {"origin_choice": 2, "cell": {"a": 9.067}, "sites": [["Na", "16c", 0, 0, 0], ["Mo", "8b", 0.375, 0.375, 0.375], ["O", "32e", 0.2621, 0.2621, 0.2621]], "relaxed_in": "r²SCAN", "starting_structure": "a measured one from the Crystallography Open Database"}, "values": {"electronic_permittivity": 2.81, "static_permittivity": 5.9, "refractive_index": 1.675, "birefringence": 0, "lowest_optical_vibration_at_Γ_in_cm⁻¹": 121, "highest_vibration_at_Γ_without_the_longitudinal_shift_in_cm⁻¹": 910, "highest_vibration_at_Γ_with_the_longitudinal_shift_in_cm⁻¹": 916}, "notes_on_the_results": {"notes": ["Electronic permittivity ε∞, with the ions held: 2.81. Well below the gap and above the vibrations, the mean gives a refractive index of 1.675.", "Born charges in e, as means over directions: Na +1.25 (principal values +0.76, +1.49 and +1.49), Mo +3.37, O −1.46 (principal values −2.64, −0.88 and −0.88).", "Static permittivity, with the ions free and the cell held: 5.94. Of the 3.13 that the ions add to the mean, 1.40 comes from the vibration at 229 cm⁻¹ (kinetic energy 92% Na), 0.74 from that at 180 cm⁻¹ (79% Na and 17% Mo) and 0.53 from that at 835 cm⁻¹ (79% O and 21% Mo). The polar vibrations' mean frequency, weighted by what each adds and taken over inverse squares, is 238 cm⁻¹.", "Optical vibrations at Γ, without the longitudinal shift, in cm⁻¹: 121 (×3), 127 (×3), 177 (×3), 180* (×3), 206 (×2), 229* (×3), 245 (×3), 287, 309 (×2), 312* (×3), 378 (×2), 388 (×3), 817 (×3), 835* (×3), 905, 910. Those marked * are infrared-active. The lowest one's kinetic energy is 69% Mo and 31% O, and the highest one's 100% O. With the field that a long polar wave brings, the highest frequency in any direction is 916 cm⁻¹, and that vibration's kinetic energy is 79% O and 20% Mo."]}, "run_times": {"this_calculation": ["Our DFT code, r²SCAN DFPT Γ-point phonons, permittivity and Born charges with their ground state (14 atoms, 4×4×4 k-mesh): 34 s on 16 vCPUs (AMD EPYC)."]}}